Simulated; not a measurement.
{"property": "migration barrier of a dopant or an impurity", "host": "SiC", "host_structure": "4H", "guest": "Hf", "defect": "interstitial Hf", "charge": 4, "unpaired_electrons": 0, "choice_of_charge": "A rough first look in r²SCAN tried the charges +4, +3, +2, +1 and 0. This one was taken as the lowest of those over part of the gap. It needn't be the stable one at a given Fermi level.", "definition": "The highest point of the lowest path that was found on which the guest can travel without end in at least one direction, counted from the defect's lowest form (a form is a relaxed local minimum), at a fixed charge and spin. As for diffusion in equilibrium, the path needn't pass through that form, though a guest that starts there has to get out of it first. The guest may take a host atom's site while that atom stays beside it (within 3.3 Å for the lowest form, unless the path has a lower one, and about 4.7 Å on the way, or 0.3 Å more in the larger cell). It leaves out the energy to form the defect, and any trapping at others.", "method": "Plane-wave PAW DFT in our DFT code, on the host's r²SCAN lattice, with the supercell fixed and all atoms free. Forms were relaxed from many starts and joined by climbing-image elastic bands, in r²SCAN at 420 eV, in 96 sites with one mean-value k-point. The search then went on from its low forms and hops in 400 sites with one mean-value k-point. In all it took 140 relaxations and 124 bands in r²SCAN. r²SCAN's barrier is from single points on the deciding structures, at 520 eV with 2×2×2 k-points. HSE06's adds to each of those the change from r²SCAN to HSE06 in the 96-site cell, where both relaxed the forms and the bands. HSE06 had no search of its own. The barrier has no spin polarisation. Single points at 420 eV, with the searches' k-points, then tested the lowest form and the highest saddle against r²SCAN's triplet and, if that lay under 2.5 eV above, against a start with opposite spins. Warnings about magnetism can come from those. A charged cell has a uniform background, and no correction, which would nearly cancel in a barrier. There is no zero-point, thermal, spin–orbit or added dispersion term.", "known_errors": "Against measured barriers of interstitials, r²SCAN missed 13 in covalent semiconductors, mostly silicon, by 0.11 eV on average (at worst 0.75 too low); 5 of H, Li and He in TiO₂, SnO₂ and In₂O₃ by 0.42 eV on average (at worst 1.15 too low); and 10 loosely measured ones, most in nitrides, by 0.43 eV on average (at worst 1.15 too low). HSE06 did about as well. None was of a halogen or in HfO₂, ZrO₂ or Al₂O₃, and a measured barrier can include trapping or be along a harder direction. The search can miss a lower form or path. A second one, with other random starts and twice the effort, moved 3 of 97 barriers by over 0.1 eV. VASP, on the same structures, came within 0.02 eV of 18 r²SCAN barriers of closed-shell defects in hosts with a gap, on average, and 0.11 at worst.", "migration_barrier_eV": {"r2SCAN": 2.25, "HSE06": 2.26}, "r2SCAN_barrier_is_for_travel": "within the (0 0 1) plane", "directions": {"about": "These are r²SCAN's as relaxed, and those by extent count from form A. Directions and planes are in the conventional cell, and stand for their equivalents, which together may span more dimensions than one path does. All but the lowest had a lighter search, and so are upper bounds.", "r2SCAN_barriers_by_extent_of_travel_eV": {"within the (0 0 1) plane": 2.24, "in all three dimensions": 3.56}}, "path": {"about": "Structures and energies here are r²SCAN's as relaxed, before the final single points, and energies count from form A. A letter stands for all of a form's copies by symmetry, and a hop may be taken either way. Up to five of the lowest forms are listed, with those on the path. Other atoms than those named may lie well off their sites.", "forms": {"A": {"r2SCAN_energy_eV": 0.0, "is": "Hf 0.6 Å from a site of Si, with a displaced Si atom 2.6 Å from it. Nearest to the guest are 5 C at 2.03 to 2.50 Å."}, "B": {"r2SCAN_energy_eV": 0.1, "is": "Hf between the sites. Nearest to the guest are 3 C at 2.05 to 2.06 Å, 6 Si at 2.38 to 2.55 Å and at least 3 C at 2.44 to 2.45 Å."}, "C": {"r2SCAN_energy_eV": 1.15, "is": "Hf between the sites. Nearest to the guest are 4 C at 2.01 Å and 6 Si at 2.49 Å."}, "D": {"r2SCAN_energy_eV": 1.42, "is": "Hf between the sites. Nearest to the guest are 4 C at 1.97 to 2.06 Å."}, "E": {"r2SCAN_energy_eV": 1.58, "is": "Hf between the sites. Nearest to the guest are 1 C at 1.95 Å, 2 C at 2.19 Å, 2 Si at 2.32 to 2.40 Å and 2 C at 2.39 to 2.40 Å."}}, "hops": [{"hop": 1, "between": ["C", "D"], "largest_moves": "Si by 0.8 Å", "r2SCAN_energies_along_it_eV": [1.15, 1.24, 1.37, 1.44, 1.42]}, {"hop": 2, "between": ["E", "D"], "largest_moves": "Hf by 1.4 Å", "r2SCAN_energies_along_it_eV": [1.58, 1.8, 2.24, 1.69, 1.42], "is_the_highest": true}], "a_sequence_of_hops_that_repeats": [1, 2, 2, 1], "at_the_highest_saddle": "Nearest to the guest are 3 C at 1.95 to 2.16 Å and 1 Si at 2.38 Å.", "r2SCAN_top_of_the_lowest_path_found_that_passes_through_A_as_relaxed_eV": 3.06}, "r2SCAN_as_relaxed_by_sites_in_the_supercell_eV": {"96": 2.22, "400": 2.25, "96, for the larger cell's form and saddle": 2.22}, "structures": {"about": "The cells are the host's r²SCAN ones. The atoms are those within 4.5 Å of the guest, in Å from it, as r²SCAN relaxed them. The saddle needn't lie beside the lowest form.", "space_group": "P6_3mc (186)", "conventional_cell_ang": [[3.078, 0.0, 0.0], [-1.539, 2.665, 0.0], [0.0, 0.0, 10.077]], "supercell_ang": [[15.388, 0.0, 0.0], [-7.694, 13.326, 0.0], [0.0, 0.0, 20.153]], "lowest_form": ["Hf 0.00 0.00 0.00", "C 1.72 -1.08 -0.08", "C -0.08 2.03 -0.08", "C -1.87 -1.08 0.03", "C -0.09 -0.05 -2.36", "C -0.17 -0.10 2.50", "Si -1.63 -0.94 1.84", "Si 1.59 -1.02 -1.96", "Si -0.09 1.89 -1.96", "Si -1.72 -0.99 -1.97", "Si 1.49 2.70 0.60", "Si 3.08 -0.06 0.60", "Si 1.50 -2.77 0.60", "Si -1.65 2.69 0.60", "Si -3.39 0.00 0.49", "Si -1.69 -2.93 0.49", "C 2.98 1.72 -0.02", "Si 1.47 0.85 3.11", "C -0.08 -3.62 -0.03", "C -3.18 1.74 -0.03", "Si 0.04 -1.91 3.25", "Si -1.63 0.99 3.25", "C 2.98 -0.07 2.49", "C 1.43 2.61 2.49", "Si 3.00 1.73 -1.93", "C 3.02 -0.05 -2.57", "C 1.47 2.64 -2.57", "C 1.47 -2.74 2.50", "C -1.64 2.65 2.50", "C -3.14 -0.09 2.47", "C -1.65 -2.67 2.47", "C 1.45 -2.76 -2.57", "C -1.66 2.64 -2.57", "C -1.65 -2.75 -2.53", "C -3.20 -0.05 -2.53", "Si -0.08 -3.63 -1.94", "Si -3.19 1.75 -1.94", "Si -0.09 -0.05 -4.42"], "highest_saddle": ["Hf 0.00 0.00 0.00", "C 1.25 0.19 1.48", "C -0.52 -0.85 -1.83", "C -1.93 0.17 0.96", "Si -0.40 1.23 2.00", "Si 1.21 0.09 -2.13", "Si -2.19 0.16 -1.11", "C -0.36 -2.38 0.91", "C 1.08 1.85 -1.55", "Si 1.24 -1.66 1.77", "Si -0.42 -2.62 -1.01", "C -0.39 2.79 1.00", "Si -0.45 2.81 -0.92", "Si -1.97 -1.64 1.64", "C -1.98 1.92 -1.58", "C 2.70 -0.80 -1.63", "Si 2.79 1.08 1.75", "Si 2.66 -2.56 -0.92", "Si -0.55 -0.87 -3.67", "C 2.69 -2.51 0.98", "C -0.42 1.07 3.74", "C 1.13 -3.43 -1.58", "Si 2.68 2.77 -0.88", "C 2.68 2.81 1.00", "Si -3.52 1.06 1.62", "C -3.61 -0.80 -1.60", "C 1.15 -1.66 3.61", "C 1.13 0.11 -4.00", "Si 1.10 2.05 -3.53", "Si 1.17 3.72 1.65", "C -1.98 -3.44 -1.57", "Si 4.20 0.14 -0.90", "C -1.93 -1.62 3.51", "C 4.22 0.14 0.99", "Si 1.19 0.15 4.21", "C -3.48 -2.51 0.96", "Si -3.52 -2.56 -0.92", "Si -1.98 1.92 -3.49"]}, "warnings_in_any_run_including_those_set_aside": {"cutoff_below_recommended": "The cutoff of 420 eV is below the recommended 500 eV.", "changed_orbitals": "An atom's p, d or f electrons moved to other orbitals or atoms between two SCF runs.", "lost_moment": "An atom or the cell lost its initial magnetic moment.", "changed_spin": "The magnetic moment of an atom or the cell changed by 0.2 Bohr magnetons between two SCF runs.", "neb_electronic_states": "The barrier may be based on energies from two different electronic states.", "neb_end_point": "The last end point has a residual force of 0.0738 eV/Å, so the barrier from this end point is underestimated."}, "run_times": ["a first look at one charge, with several r²SCAN relaxations side by side, in our DFT code (97 atoms): 248 s on 16 vCPUs (AMD EPYC).", "a stretch of the search, which is many r²SCAN relaxations and elastic bands, in our DFT code, 3 runs (97 to 401 atoms): 1,857 to 6,406 s each on 16 vCPUs (AMD EPYC).", "r²SCAN single point, in our DFT code, 2 runs (97 atoms): 14 to 15 s each on 16 vCPUs (AMD EPYC).", "r²SCAN single point, at the higher cutoff and on the finer mesh, in our DFT code, 3 runs (401 atoms): 278 to 299 s each on 16 vCPUs (AMD EPYC).", "relaxations in r²SCAN and then in HSE06, in our DFT code, 2 runs (97 atoms): 49 s each on 16 vCPUs (AMD EPYC).", "elastic bands in r²SCAN and then in HSE06, with their ends' relaxations, in our DFT code (97 atoms): 199 s on 16 vCPUs (AMD EPYC).", "HSE06 single point, in our DFT code (97 atoms): 36 s on 16 vCPUs (AMD EPYC).", "r²SCAN single points that test a closed shell against spin-polarised states, in our DFT code (401 atoms): 717 s on 16 vCPUs (AMD EPYC).", "r²SCAN and HSE06 single points that test a closed shell against spin-polarised states, in our DFT code, 2 runs (97 atoms): 205 to 232 s each on 16 vCPUs (AMD EPYC)."]}